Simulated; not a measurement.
{"formula": "SrCu9Sn4", "space_group": "I4/mcm", "property": "surface energy and work function", "of": {"face": "(0 0 1)", "termination": "half a plane of Sr, with 2 Cu at 0.94 Å beneath it as cut"}, "method": {"name": "r²SCAN on a slab", "program": "dft", "known_error": "In our r²SCAN tests, work functions were 0.2 eV too low on average and up to 0.7 (37 faces of 16 crystals), and five elements' mean surface energies within 21% of measurement; compounds' are untested."}, "notes": ["The surface stress is rough: in our test on one face of a metal, it went from 0.8 to 1.9 N/m with the mesh and the thickness.", "The cut leaves half of one plane on each side, and a face that ends in a whole plane can have very different values.", "The cut breaks 21.5 Sr–Cu (3.59 to 3.63 Å), 10.8 Cu–Cu (2.65 Å), 10.8 Cu–Sn (2.66 Å) and 10.8 Sr–Sn (3.51 Å) bonds per nm², for the two new faces together.", "The slab is bare and stoichiometric. A learned potential (PET-OMat) chose its cut and starting positions, from which r²SCAN relaxed it. A reconstruction may have been missed, and no other thickness was tried.", "The values leave out spin–orbit coupling."], "structure": {"cell": {"a": 8.621, "c": 12.398}, "sites": [["Sr", "4a", 0, 0, 0.25], ["Cu", "4d", 0, 0.5, 0], ["Cu", "16k", 0.055, 0.2032, 0], ["Cu", "16l", 0.1077, 0.6077, 0.326], ["Sn", "16l", 0.1852, 0.6852, 0.1253]], "relaxed_in": "r²SCAN", "starting_structure": "a calculated one from the Materials Project", "slab": {"atoms": 56, "thickness_A": 12.4, "surface_cell": {"a": 8.62, "b": 8.62, "gamma": 90.0}}}, "values": {"surface_energy_J_per_m2": 0.86, "work_function_eV": 3.41, "tensile_surface_stress_averaged_over_directions_N_per_m": 0.8, "outer_atoms_move_out_from_slab_middle_A": {"Sr": -0.45}}, "ground_state": {"method": "r²SCAN", "program": "dft", "energy_above_hull_meV_per_atom": 0, "magnetic_order": "none"}, "notes_on_the_results": {"notes": ["Another cut of this face gives 0.92 J/m², as the mean of its two sides."]}, "run_times": {"this_property": ["The learned potential PET-OMat, first guess at the structure, which DFT may not use (28 atoms): 12 s on 4 vCPUs (AMD EPYC).", "The learned potential PET-OMat, screening and relaxations of candidate slabs, 3 runs (at most 112 atoms): from 2.7 min (1 face) to 4.8 min (12 faces) on 16 vCPUs (AMD EPYC), summing to 11 min.", "r²SCAN relaxation in a fixed cell, 2 runs (56 atoms, 25 k-points, cell with vacuum, 4 steps): 5 s each on one H100 GPU.", "r²SCAN relaxation in a fixed cell, 4 runs (cell with vacuum): from 63 s (56 atoms, 25 k-points, 5 steps) to 12 min (112 atoms, 15 k-points, 5 steps) on 16 vCPUs, summing to 19 min.", "r²SCAN single point, 5 runs: from 3.9 min (56 atoms, 49 k-points, cell with vacuum) to 10 min (28 atoms, 490 k-points) on 4 vCPUs, summing to 33 min.", "r²SCAN single point, 5 runs: from 2.6 min (56 atoms, 49 k-points, cell with vacuum) to 23 min (112 atoms, 28 k-points, cell with vacuum) on 16 vCPUs, summing to 37 min.", "Together these used 20 vCPU-hours and 10 s of an H100.", "These runs were for 6 cuts of its faces together."]}}